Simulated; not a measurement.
{"material": "amorphous Hf₅₁Ti₂₅Al₂₄ oxide", "family": "amorphous high-κ oxides", "design": {"base": "Hf", "second": "Al", "second_percent": 24, "third": "Ti", "third_percent": 25, "fourth": null, "fourth_percent": 0, "nitrogen": 0}, "nominal_atomic_percent": {"Al": 8.33, "Hf": 17.71, "O": 65.28, "Ti": 8.68}, "method": "One cell of this glass, which learned potentials quenched from the melt and DFT then relaxed. One cell's values scatter about the glass's. Springs kept the hot anions from pairing. So fast a quench leaves more disorder than a real glass has, and the composition may really crystallise or unmix. VASP then calculated the cells in r²SCAN+rVV10 at one k-point, without spin. A cell counts as relaxed if no force is over 0.15 eV/Å. A learned potential proposes how the ions follow a strain or a field, and directions in which it slides are pinned. That can leave one cell's modulus a fifth too high. The moduli are Voigt's averages, an upper bound. Neighbours are counted within 1.32 times the cation's usual distance to its three nearest anions, and their means are over the cations. The mean bond length averages each kind of bond's median. The formation energy is from the elements' crystals and molecules, whose runs had their own cutoff and k-meshes, with no correction. The electrons' responses are plain r²SCAN's. The spectrum is of independent electrons on a finer mesh, with the empty bands raised by HSE06's shift. Tauc's line is fitted where α is 30,000 to 200,000 per cm, and no gap is given where it ends well below the cells' lowest transitions. The index is at 633 nm, from ε∞ in a finite field, with that spectrum's dispersion.", "check_against_measurements": {"summary": "Against measurements on dense films and bulk glasses of oxides and oxynitrides, this method's mean error, and its root-mean-square error in a change, were: density 1% low and 5% (45 cases); Young's modulus 18% low and 21% (29 cases); index 1% high and 3% (34 cases); dielectric constant κ 3% low and 37% (76 cases); Tauc gap 13% low and 23% (31 cases, and 1 with no value). Over amorphous materials of all sorts, they were 1% high and 2% for 50 bond lengths, and 1% high and 13% for 53 coordination numbers. No formation energy or thermal conductivity was compared.", "properties": {"density": {"bar": "met", "least_change_taken_as_resolved": "12%"}, "Young's modulus": {"bar": "missed, with an error in a change of 21% (23% among films), against a bar of 11% and 64% for predicting no change", "least_change_taken_as_resolved": "26%"}, "refractive index": {"bar": "missed, with an error in a change of 4.1% among films, against a bar of 3.5% and 19% for predicting no change", "least_change_taken_as_resolved": "7%"}, "dielectric constant κ": {"bar": "missed, with an error in a change of 37% (45% among films), against a bar of 15% and 90% for predicting no change", "least_change_taken_as_resolved": "57%"}, "Tauc gap": {"bar": "missed, with an error in a change of 23%, against a bar of 9% and 39% for predicting no change", "least_change_taken_as_resolved": "26%"}, "mean bond length": {"bar": "missed, with an error in a change of 2.7% among films, against a bar of 2% and 22% for predicting no change", "least_change_taken_as_resolved": "4%"}, "mean coordination number": {"bar": "missed, with an error in a change of 13% (15% among films), against a bar of 10% and 69% for predicting no change", "least_change_taken_as_resolved": "17%"}}}, "atoms_in_the_cell": {"Al": 8, "Hf": 18, "O": 66, "Ti": 9}, "density_g_per_cm3": 6.579, "youngs_modulus_gpa": 148.983, "mean_coordination": 5.457, "mean_bond_length_angstrom": 2.001, "formation_energy_ev_per_atom": -3.508, "bulk_modulus_gpa": 126.831, "shear_modulus_gpa": 57.116, "failures": [], "structure_from_the_learned_potential": {"cubic_cell_side_angstrom": 10.747, "positions_angstrom": {"Al": [[1.018, 7.276, 6.58], [10.339, 0.337, 0.165], [2.168, 1.784, 0.774], [1.657, 2.215, 8.906], [7.924, 0.088, 9.278], [10.183, 2.597, 6.731], [6.924, 8.477, 0.503], [7.765, 0.939, 6.758]], "Hf": [[0.322, 4.414, 1.065], [1.905, 9.078, 1.715], [10.169, 8.051, 0.027], [10.459, 5.076, 8.807], [3.548, 10.647, 4.429], [8.105, 2.965, 0.503], [5.575, 5.526, 0.074], [7.469, 7.484, 8.389], [9.041, 2.803, 3.672], [5.014, 2.192, 9.241], [3.0, 5.299, 8.72], [7.296, 4.118, 7.761], [1.4, 3.065, 3.856], [4.31, 7.096, 6.276], [6.089, 1.857, 3.911], [8.23, 6.264, 2.216], [8.706, 5.876, 5.461], [3.978, 2.929, 6.338]], "O": [[6.98, 10.121, 6.317], [4.873, 6.7, 4.181], [9.224, 4.959, 7.269], [0.054, 9.9, 1.407], [5.998, 9.528, 1.522], [7.007, 5.656, 9.074], [0.55, 4.838, 3.117], [4.067, 1.189, 7.665], [8.658, 0.952, 10.668], [3.339, 7.348, 8.107], [10.469, 3.4, 5.174], [2.705, 3.34, 7.843], [9.255, 9.731, 4.553], [2.642, 0.361, 1.632], [4.643, 4.807, 1.866], [3.796, 9.115, 2.968], [5.878, 7.565, 10.082], [1.4, 4.725, 10.085], [9.758, 3.052, 1.815], [6.271, 7.031, 1.754], [5.956, 7.726, 7.158], [4.067, 9.416, 5.936], [1.559, 7.442, 2.851], [0.659, 1.693, 10.619], [7.329, 4.827, 1.065], [1.463, 0.583, 8.274], [4.615, 4.213, 9.621], [6.571, 0.781, 8.301], [0.548, 8.899, 6.921], [2.394, 7.15, 5.481], [1.328, 7.869, 0.231], [3.557, 9.189, 0.35], [3.074, 2.092, 10.078], [8.97, 0.11, 7.849], [8.489, 7.683, 6.581], [7.381, 2.362, 2.425], [5.054, 1.057, 5.469], [2.746, 4.673, 4.253], [8.033, 7.237, 4.045], [9.555, 4.077, 10.333], [5.202, 3.544, 4.475], [9.514, 6.944, 9.223], [4.761, 0.792, 2.926], [1.619, 10.043, 4.117], [4.713, 9.583, 8.694], [10.036, 6.158, 1.244], [6.298, 9.185, 4.122], [2.678, 1.895, 4.901], [1.189, 6.008, 7.793], [3.731, 6.387, 10.385], [1.871, 3.087, 1.897], [5.67, 3.064, 7.342], [6.929, 3.031, 9.667], [4.043, 5.175, 6.804], [10.726, 6.536, 5.282], [8.514, 4.749, 3.714], [8.461, 2.537, 7.14], [10.663, 0.905, 6.201], [5.364, 1.03, 0.143], [10.71, 1.47, 3.558], [7.666, 9.144, 9.696], [7.84, 1.591, 4.916], [0.233, 3.095, 8.176], [10.38, 9.806, 9.653], [8.485, 8.095, 1.221], [6.974, 5.217, 6.143]], "Ti": [[7.836, 8.854, 5.211], [0.091, 10.343, 7.856], [5.116, 10.458, 7.192], [4.073, 8.141, 9.661], [4.557, 10.661, 1.22], [0.03, 10.725, 4.62], [4.459, 4.981, 3.575], [5.411, 8.216, 3.005], [1.398, 6.244, 4.079]]}}, "structure_relaxed_by_dft": {"cubic_cell_side_angstrom": 10.745, "positions_angstrom": {"Al": [[1.025, 7.262, 6.581], [10.331, 0.331, 0.168], [2.159, 1.778, 0.777], [1.655, 2.215, 8.907], [7.919, 0.099, 9.272], [10.18, 2.596, 6.728], [6.916, 8.483, 0.503], [7.762, 0.943, 6.749]], "Hf": [[0.323, 4.403, 1.062], [1.918, 9.074, 1.715], [10.173, 8.044, 0.043], [10.453, 5.08, 8.803], [3.556, 10.641, 4.434], [8.1, 2.969, 0.504], [5.591, 5.527, 0.063], [7.481, 7.492, 8.4], [9.037, 2.81, 3.665], [4.996, 2.198, 9.226], [3.004, 5.294, 8.719], [7.288, 4.112, 7.765], [1.397, 3.065, 3.861], [4.315, 7.097, 6.275], [6.089, 1.851, 3.912], [8.228, 6.267, 2.216], [8.695, 5.879, 5.467], [3.974, 2.939, 6.33]], "O": [[6.969, 10.125, 6.314], [4.873, 6.697, 4.189], [9.218, 4.955, 7.264], [0.054, 9.886, 1.405], [5.992, 9.527, 1.533], [7.007, 5.663, 9.07], [0.541, 4.835, 3.117], [4.059, 1.181, 7.657], [8.656, 0.956, 10.662], [3.343, 7.341, 8.1], [10.461, 3.404, 5.172], [2.718, 3.329, 7.861], [9.25, 9.735, 4.566], [2.646, 0.358, 1.632], [4.652, 4.812, 1.867], [3.785, 9.101, 2.978], [5.884, 7.556, 10.085], [1.402, 4.715, 10.08], [9.751, 3.048, 1.813], [6.273, 7.032, 1.758], [5.971, 7.725, 7.149], [4.068, 9.403, 5.942], [1.556, 7.443, 2.86], [0.652, 1.689, 10.617], [7.337, 4.834, 1.061], [1.457, 0.581, 8.275], [4.62, 4.216, 9.612], [6.571, 0.793, 8.298], [0.557, 8.882, 6.928], [2.397, 7.129, 5.481], [1.346, 7.869, 0.23], [3.574, 9.188, 0.36], [3.07, 2.093, 10.085], [8.962, 0.104, 7.838], [8.489, 7.685, 6.577], [7.373, 2.372, 2.425], [5.058, 1.047, 5.465], [2.743, 4.67, 4.247], [8.033, 7.254, 4.043], [9.552, 4.079, 10.329], [5.194, 3.537, 4.476], [9.513, 6.955, 9.215], [4.764, 0.782, 2.923], [1.625, 10.057, 4.123], [4.727, 9.573, 8.701], [10.037, 6.158, 1.244], [6.287, 9.198, 4.124], [2.69, 1.907, 4.898], [1.194, 5.994, 7.79], [3.741, 6.386, 10.378], [1.854, 3.076, 1.901], [5.666, 3.059, 7.336], [6.915, 3.048, 9.668], [4.038, 5.167, 6.796], [10.721, 6.521, 5.295], [8.513, 4.762, 3.71], [8.463, 2.536, 7.145], [10.667, 0.91, 6.195], [5.378, 1.027, 0.127], [10.703, 1.475, 3.552], [7.639, 9.16, 9.691], [7.841, 1.593, 4.916], [0.237, 3.098, 8.17], [10.366, 9.802, 9.649], [8.474, 8.092, 1.205], [6.964, 5.218, 6.142]], "Ti": [[7.831, 8.851, 5.216], [0.088, 10.335, 7.851], [5.121, 10.453, 7.189], [4.072, 8.137, 9.655], [4.564, 10.667, 1.212], [0.029, 10.732, 4.613], [4.461, 4.979, 3.579], [5.41, 8.214, 3.009], [1.39, 6.236, 4.08]]}}, "run_times": ["melt and quench on the learned potential PET-MAD-S 1.6 (with VASP's single points, to correct its pressure), 6 runs (101 to 103 atoms): 4,138 to 8,704 s each on 4 vCPUs (AMD EPYC, Intel Xeon).", "r²SCAN+rVV10 relaxation in VASP, 6 runs (101 to 103 atoms): 430 to 1,367 s each on 16 vCPUs (AMD EPYC).", "r²SCAN response to a field in VASP, 4 runs (101 to 103 atoms): 898 to 1,822 s each on 16 vCPUs (AMD EPYC, Intel Xeon).", "r²SCAN+rVV10 force constants in VASP, 4 runs (101 to 103 atoms): 430 to 1,225 s each on 16 vCPUs (AMD EPYC, Intel Xeon).", "r²SCAN+rVV10 elastic constants in VASP, 5 runs (101 to 103 atoms): 969 to 1,573 s each on 16 vCPUs (AMD EPYC, Intel Xeon).", "HSE06 levels in VASP, 4 runs (101 to 103 atoms): 158 to 269 s each on 16 vCPUs (AMD EPYC, Intel Xeon).", "r²SCAN optical spectrum in VASP, 4 runs (101 to 103 atoms): 583 to 1,391 s each on 16 vCPUs (AMD EPYC, Intel Xeon).", "r²SCAN+rVV10 elastic constants in VASP, with no result: 1,074 s on 16 vCPUs (Intel Xeon)."]}